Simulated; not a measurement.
{"formula": "WMoSe4", "space_group": "P-6m2", "property": "point defect", "of": {"defect": "Nb on W's site"}, "method": {"name": "HSE06 supercell at one k-point, with the atoms held where r²SCAN+rVV10 left them after a search in PBEsol, and corrected for its size", "program": "VASP 6.6.1, with our DFT code for the band gap and the permittivities, and pydefect 0.10.1 for the correction", "known_error": "Only two deep acceptors' levels were checked, which were 0.06 and 0.13 eV deeper than measured."}, "notes": ["Charges from +1 to −1 were calculated, in a supercell of 54 atoms whose images lie 9.9 Å apart. There, at one mean-value k-point, away from Γ, VASP relaxed eight defect structures with PBEsol, and then, with r²SCAN+rVV10, the best at each charge that the defect held. A relaxation stops, often at its first step in the second functional, once it is predicted to gain under 4 meV more in the first or 8 meV in the second, and that gain is counted. One that runs out of steps may have up to 50 meV left. The size correction (after Kumagai and Oba) uses a static permittivity of 6.6 to 15.5 by axis.", "Where Nb has a partly filled d or f shell, its levels are less sure, since its structures and spins are r²SCAN's, and a hybrid too can misplace such a shell.", "Only the nearest neighbours are listed, so longer bonds may be left out."], "caution": "Some of these results are doubtful; see the notes after them.", "values": {"host_band_gap_eV": 1.42, "stable_charges": [0, -1], "transition_levels": [{"charges": "0/-1", "above_valence_band_eV": null, "below_conduction_band_eV": null}]}, "structure": {"cell": {"a": 3.302, "c": 13.122}, "sites": [["W", "1a", 0, 0, 0], ["Mo", "1d", "1/3", "2/3", 0.5], ["Se", "2g", 0, 0, 0.3736], ["Se", "2h", "1/3", "2/3", 0.1269]], "relaxed_in": "r²SCAN+rVV10", "starting_structure": "a calculated one from the Alexandria database"}, "ground_state": {"method": "r²SCAN+rVV10", "program": "our DFT code", "energy_above_hull_meV_per_atom": 1, "magnetic_order": "none"}, "notes_on_the_results": {"notes": ["VASP then ran HSE06 on two of the defect's structures and on the perfect cell, with the atoms held. Those are the states that were stable in r²SCAN or might become so, and the hybrid hasn't tested any other charge. The valence-band top is the perfect cell's highest level, moved by r²SCAN's step from its k-point to the true top, and the gap of 1.4 eV is HSE06's by our DFT code. These values leave out spin–orbit coupling, which narrows the ground state's gap by 0.06 eV.", "A carrier is widely spread in the hybrid. In so small a cell its exchange with itself and the size correction then make its level too deep, so that isn't settled. In our tests such acceptors came out 0.15 to 0.35 eV deeper than measured.", "As the Fermi level rises through the gap, the defect's charge goes from 0 to −1. (0/−1) isn't settled, and came out 0.29 eV above the valence-band top and 1.13 eV below the conduction-band bottom. No positive state was found to be stable in the gap.", "Counting from the valence-band top, the study from r²SCAN+rVV10's energies, in the same gap, has (0/−1) shallow, about 0.089 eV from the valence-band top by a hydrogen-like model.", "At a charge of 0, with one unpaired electron, it has 6 Se at 2.57 Å, where W had 6 Se at 2.53 Å. At a charge of −1, it has 6 Se at 2.57 Å, where W had 6 Se at 2.53 Å.", "At a charge of 0 a carrier has a wide orbital, which in so small a cell gains up to 0.12 eV too much by exchange with itself, so it may be bound that much less.", "The remaining notes are on the crystal's structure and ground state.", "At its size, the gap in r²SCAN+rVV10 is typically 20 to 40% too narrow, by our tests, and can be under half the real one."]}, "run_times": {"this_property": ["Our DFT code, r²SCAN single point, 2 runs (6 atoms): 7 s (98 k-points) and 10 s (363 k-points) on 4 vCPUs (AMD EPYC).", "Our DFT code, r²SCAN single point with band energies, 3 runs (6 atoms): from 7 s (98 k-points, bands at 70 k-points) to 16 s (98 k-points, bands at 18 k-points) on 4 vCPUs, summing to 30 s.", "Our DFT code, HSE06 single point with band energies (6 atoms, 128 k-points, bands at 2 k-points): 35 s on 16 vCPUs (AMD EPYC).", "Our DFT code, r²SCAN DFPT Γ-point phonons, permittivity and Born charges with their ground state (6 atoms, 300 k-points, further k-points of its own for the field's response): 34 s on 16 vCPUs (AMD EPYC).", "pydefect, finite-size charge corrections, 8 runs: 2 to 3 s each on 4 vCPUs (AMD EPYC), summing to 20 s.", "Its runs, timed or not, include those on the perfect crystal, and the semilocal search for the defect's structures."]}}